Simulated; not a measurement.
{"step": "MoCp2Cl2* + Al* → MoCp2Cl* + AlCl*", "covered_by": "Al*, 25 in the cell, or 14.3 a nm²", "abbreviations": {"Cp": "cyclopentadienyl, C5H5"}, "face": "Mo(110)", "about": "Part of a network of reactions for the thermal atomic layer deposition of Mo on itself. The slab was cut from the crystal at rev-vdW-DF2's lattice (a = 3.149 Å), and is 6.7 Å thick, with its lowest 50% of atoms held. In rev-vdW-DF2's tests of this slab with Cl, CO and an adatom, a finer k-mesh than the energies' moved an energy of adsorption by up to 0.03 eV (1.5%), a wider cell (where the site was the same) by 0.02 eV (0.8%), and more held layers by 0.02 eV (0.9%), where the percentages are of those energies' mean size. ", "method": "Plane-wave PAW DFT in our DFT code. rev-vdW-DF2 made the structures and vibrations, from starts that learned potentials proposed, and r²SCAN+rVV10, optB88-vdW and RPBE are single points on those structures. optB88-vdW is close kin to rev-vdW-DF2, so their agreement shows little. RPBE has no dispersion, so it binds large fragments too weakly, to the slab and to each other. A star marks what is adsorbed. Energies are electronic, with no zero-point energy unless they say so. PET-MAD ran with D3 dispersion. The slab is Mo100, with its lowest 50 atoms held, in a cell of 1.75 nm² by 30 Å, with a dipole correction. Its k-mesh is 2×2 shifted for structures and 3×3 for energies, which are extrapolated from a Gaussian smearing of 0.2 eV. Each energy had a search for lower electronic states. rev-vdW-DF2's also tested for a magnet, and the other methods have spin only where it found one. In a bond or a structure the slab's atoms are marked (s) and the layer's (l), and z is from the slab's highest atom under the layer alone. Atoms count as bonded within 1.22 times the sum of their covalent radii plus 0.1 Å, and hollows of different stacking aren't told apart. Wavenumbers are with the slab held still, so by the reduced mass the stretch of a bond to one of its atoms is too low, by up to about half where that atom is much the lighter. The layer is held still too, so the stretch of a heavy atom's bond to one of its light atoms can be several times too low. The layer serves as the surface. Its atoms stay near their places in the lowest arrangement found in which all touch the slab, and none of the slab's moves by over about 1.8 Å. Each energy is taken against that layer alone. Whatever the equation names is added to the whole layer. Whether such a layer would form, or last at a process's temperature, isn't tested here. Each reactant and product is at its lowest found, in a cell of its own with the whole layer. But MoCp2Cl2* was sought by landing the free molecule, so a lower form may lie behind a barrier. A path may pass through such a form, and the values still count from the given one.", "the_layer_alone_in_rev-vdW-DF2": {"copies_by_their_bonds": {"Al to 3 Mo": 25}, "contacts_of_bonding_length_between_copies": {"Al–Al": 75}}, "search": "The learned potential PET-MAD began 36 scans and 80 guesses with the bonds half made, and refined the lowest. DFT tried 2 of its lowest paths, and a lower one may exist. Moves between sites are taken to be faster than the step.", "known_errors": ["Against 15 barriers of small molecules on Ru, Rh, Ir and NiAl, derived from measurements (three are those of functionals that match molecular beams, one of them RPBE), the mean absolute error was 0.41 eV (46% of the mean size) in rev-vdW-DF2, 0.50 (55%) in r²SCAN+rVV10, 0.35 (39%) in optB88-vdW and 0.16 (18%) in RPBE. On average rev-vdW-DF2 put the 7 from the gas 0.56 eV (77%) too low, the 5 splittings on the surface 0.29 eV (31%) too low and the 3 recombinations 0.28 eV (22%) too high. In rev-vdW-DF2, 29 differences between them of over 0.2 eV (0.87 on average) were 58% off, and 86% had the right sign. So rev-vdW-DF2 missed our pass mark (0.2 eV and 25%, with differences under 50% off and 85% right in sign). RPBE met it. Trends between faces are barely tested. No measured case had a halogen, a precursor or a large ligand, or was on Mo or a silicide.", "In all 26 whole reactions that were checked against tabulated enthalpies (of metal halides, carbonyls and RuO₄), all four methods put the way from the gaseous precursor to the film too far uphill, by a mean 1.6 to 1.9 eV a molecule (47% to 57% of the mean size). Their spread doesn't show this error, and how it's shared among the steps is unknown.", "That check is of clean faces. Among spectators only two values were checked, water's binding among O on Ru and CO's barrier to burning among O on Rh (with 0.44 of a layer, against the measured 0.5), and the mean absolute error was 0.18 eV (20% of the mean size) in rev-vdW-DF2, 0.33 (37%) in r²SCAN+rVV10, 0.18 (21%) in optB88-vdW and 0.27 (30%) in RPBE. These are too few for a pass.", "A lower arrangement may exist. A fragment that is no step's reactant has seldom had such a start.", "Of 161 random states and tops on covered faces, a search twice as long from another seed found one lower by over 0.1 eV for 29 (18%), by 1.12 eV at most, and only a higher one for 25. It found one for 1 of the 2 that had none.", "In 14 random cases with no spin in the narrower cells, VASP's r²SCAN+rVV10 gave the saddles' heights over their two ends within 0.008 eV of this program's on average (1.0% of their mean size), and 0.04 eV at worst."], "outcome": "The top is a saddle that was converged on DFT's forces, with a negative curvature along its mode. DFT relaxations from its two sides gave the structures before and after it. Those could stop at 0.05 eV/Å, so either may be a shelf and no true minimum.", "top_above_the_reactants_eV": {"covered": {"rev-vdW-DF2": 0.78, "r²SCAN+rVV10": 0.74, "optB88-vdW": 0.81, "RPBE": 1.1, "range": "0.36 eV, 42% of their mean size (0.07 eV without RPBE)"}, "clean": {"rev-vdW-DF2": 0.11, "r²SCAN+rVV10": 0.2, "optB88-vdW": 0.13, "RPBE": 0.32}}, "rise_of_the_top_from_the_clean_face_eV": {"rev-vdW-DF2": 2.9, "r²SCAN+rVV10": 2.83, "optB88-vdW": 2.65, "RPBE": 1.76, "range": "1.14 eV, 45% of their mean size (0.25 eV without RPBE)", "signs": "agree"}, "rates": {"about": "By transition-state theory, at kT/h over the highest in free energy of the top and the two sides, with no tunnelling, diffusion or count of equivalent paths. Where two fragments meet, a constant is per site, and is to be multiplied by both coverages. The adsorbate's atoms vibrate harmonically on a rigid slab, with imaginary modes and those under 50 cm⁻¹ raised to that, which understates the entropy of what is loosely bound. They leave out the layer's own vibrations and the entropy of its arrangements. The products apart have no energy here, so no rise to them is counted.", "°C": [200, 300, 400], "forward": {"rev-vdW-DF2_zero_point_change_to_the_top_eV": -0.07, "rev-vdW-DF2_prefactor_over_the_top_at_300_°C_per_s": "6.1e+10", "log10_rate_constant_per_s": {"rev-vdW-DF2": [3.2, 4.5, 5.4], "r²SCAN+rVV10": [3.6, 4.8, 5.7], "optB88-vdW": [3.0, 4.3, 5.2], "RPBE": [-0.2, 1.7, 3.0], "range": [3.8, 3.1, 2.7], "range_without_RPBE": [0.6, 0.5, 0.5]}}}, "in_rev-vdW-DF2": {"apart": {"MoCp2Cl2*": "Cl to 1 Al (×2)", "Al*": "Al to 4 Al"}, "along_the_path": {"before": {"eV_against_the_top_on_the_structures_mesh": -0.01, "parting_Mo1–Cl22_Å": 2.43, "forming_Cl22–Al24_Å": 3.72, "bonded": "C to 1 Al (×3); Al to 4 Al"}, "top": {"eV_against_the_top_on_the_structures_mesh": 0.0, "parting_Mo1–Cl22_Å": 2.48, "forming_Cl22–Al24_Å": 3.2, "bonded": "C to 1 Al (×3); Al to 4 Al"}, "after": {"eV_against_the_top_on_the_structures_mesh": -0.8, "parting_Mo1–Cl22_Å": 4.87, "forming_Cl22–Al24_Å": 2.14, "bonded": "C to 1 Al (×3); Al to 4 Al"}}, "at_the_top": {"bonds_to_the_slab_Å": {"C4–Al(l)": [2.08], "C8–Al(l)": [2.08], "C10–Al(l)": [2.08], "Al24–Al(l)": [2.57, 2.67, 2.68, 2.71]}, "own_bonds_Å": {"Mo1–C2": 2.24, "Mo1–C4": 2.23, "C2–C4": 1.49, "Mo1–C6": 2.21, "C4–C6": 1.49, "C6–C8": 1.5, "C2–C10": 1.5, "C8–C10": 1.55, "Mo1–C12": 2.34, "Mo1–C14": 2.33, "C12–C14": 1.42, "Mo1–C16": 2.35, "C14–C16": 1.43, "Mo1–C18": 2.38, "C16–C18": 1.42, "Mo1–C20": 2.37, "C12–C20": 1.44, "C18–C20": 1.42, "Mo1–Cl22": 2.48, "Mo1–Cl23": 2.37}, "bader_charge_e": -1.65, "bader_charges_e": {"Mo1": 1.52, "C2": -0.21, "C4": -0.67, "C6": -0.18, "C8": -0.54, "C10": -0.57, "C12": -0.11, "C14": -0.11, "C16": -0.12, "C18": -0.09, "C20": -0.13, "Cl22": -0.61, "Cl23": -0.55, "Al24": 0.18}, "work_function_eV": {"the_layer_alone": 4.58, "with_it": 4.35}, "moment_of_the_cell_μB": 0.75, "wavenumbers_cm-1": "20i 35 41 68 77 90 101 112 151 171 179 184 186 207 214 232 234 291 312 334 349 396 431 497 572 578 581 611 702 712 770 797 814 819 819 823 839 843 874 904 908 937 955 964 970 1000 1004 1012 1044 1058 1063 1117 1145 1171 1195 1243 1252 1268 1355 1360 1417 1426 2899 2958 2975 2991 3016 3121 3150 3156 3165 3171", "structure_Å": "Mo1 0.00 0.00 6.37; C2 1.13 0.57 4.53; H3 2.09 0.04 4.51; C4 -0.16 -0.09 4.15; H5 -0.34 -1.16 4.33; C6 -1.07 0.97 4.69; H7 -2.15 0.81 4.65; C8 -0.51 2.27 4.22; H9 -0.82 3.16 4.79; C10 1.02 2.03 4.17; H11 1.58 2.67 4.87; C12 -2.12 0.52 7.22; H13 -2.73 1.32 6.81; C14 -1.19 0.64 8.27; H15 -0.90 1.57 8.77; C16 -0.64 -0.65 8.54; H17 0.14 -0.88 9.26; C18 -1.26 -1.57 7.65; H19 -1.03 -2.63 7.57; C20 -2.17 -0.86 6.82; H21 -2.78 -1.29 6.03; Cl22 1.36 -2.05 6.12; Cl23 1.65 1.40 7.35; Al24 0.04 -4.12 4.07; Al(l) -0.19 -0.24 2.08; Al(l) -1.07 2.45 2.22; Al(l) 1.78 2.32 2.26; Al(l) 1.67 -5.30 2.25; Al(l) -1.04 -5.79 2.29; Al(l) -1.74 -3.08 2.35; Al(l) 1.03 -2.70 2.17"}}, "notes": ["The equation's Al* is a further atom on the whole layer, which is often bound more weakly than the layer's own, and its coverage isn't the layer's. Handing the same piece to the layer's own atoms is another step, the plain splitting.", "MoCp2Cl2* is bound differently on the clean face (Mo to 1 Mo; C to 2 Mo (×2); C to 1 Mo (×3); H to 1 Mo; Cl to 2 Mo; Cl to 1 Mo), so the two faces' values are of unlike states.", "MoCp2Cl2* is taken as it lands from the gas, with no full bond from its Mo to the slab. A form with one may be much lower, and may be the one in which it lands on another face.", "Some of the clean face's values are from a cell of another width.", "The two faces' tops are bound in unlike ways, so their difference includes a change of path."], "doubts": ["Some of these results are doubtful; see the notes after them."], "notes_on_the_results": {"doubts": ["In rev-vdW-DF2 1 of 5 starts of MoCp2Cl2* on the clean face didn't stay as they were. The lowest of those became Mo(cyclo[CCHCHCHCH])CpCl* + Cl* + H*, 3.15 eV below the given state, which may be short-lived.", "On PET-MAD 28 of 64 starts of MoCp2Cl2* on the clean face broke up, so it may split as it lands. Its state is only the lowest that stayed whole."]}, "run_times": ["a search for a fragment's layers with the learned potential PET-MAD (129 atoms): 884 s on 16 vCPUs (AMD EPYC).", "anneals by molecular dynamics, and relaxations with a learned potential, and not DFT (125 atoms): 42 s on one shared H100.", "relaxations with a learned potential, and not DFT (125 atoms): 1 s on one shared H100.", "rev-vdW-DF2 relaxation of a slab in our DFT code (125 atoms): 83 s on 16 vCPUs (AMD EPYC).", "rev-vdW-DF2 single point on a slab in our DFT code, with a search for lower electronic states, 2 runs (125 atoms): 73 to 883 s each on 16 vCPUs (AMD EPYC, Intel Xeon).", "a search for a fragment's poses with the learned potential PET-MAD (148 atoms): 1,071 s on 16 vCPUs (AMD EPYC).", "a search for a step's saddles with the learned potential PET-MAD (149 atoms): 5,479 s on 16 vCPUs (Intel Xeon).", "rev-vdW-DF2 search for a saddle and its ends in our DFT code, with the learned potential PET-MAD choosing the steps (149 atoms): 8,414 s on 16 vCPUs (AMD EPYC).", "a run of our DFT code that needed more memory (125 atoms): 418 s on 16 vCPUs (Intel Xeon).", "rev-vdW-DF2 single point on a slab in our DFT code, with a search for lower electronic states, 2 runs (125 to 149 atoms): 373 to 607 s each on 32 vCPUs (AMD EPYC, Intel Xeon).", "r²SCAN+rVV10 single point on a slab in our DFT code, with a search for lower electronic states (125 atoms): 410 s on 16 vCPUs (AMD EPYC).", "optB88-vdW single point on a slab in our DFT code, with a search for lower electronic states (125 atoms): 104 s on 16 vCPUs (AMD EPYC).", "RPBE single point on a slab in our DFT code, with a search for lower electronic states (125 atoms): 164 s on 16 vCPUs (Intel Xeon).", "r²SCAN+rVV10 single point on a slab in our DFT code, with a search for lower electronic states (149 atoms): 740 s on 32 vCPUs (Intel Xeon).", "optB88-vdW single point on a slab in our DFT code, with a search for lower electronic states (149 atoms): 336 s on 32 vCPUs (AMD EPYC).", "RPBE single point on a slab in our DFT code, with a search for lower electronic states (149 atoms): 293 s on 32 vCPUs (Intel Xeon).", "rev-vdW-DF2 force constants of an adsorbate by finite differences in our DFT code, 4 runs (149 atoms): 4,809 to 6,451 s each on 16 vCPUs (Intel Xeon)."]}